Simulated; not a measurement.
{"formula": "MnCrF5", "space_group": "C2/c", "property": "orbital make-up of the electronic states", "method": {"name": "r²SCAN+U (U = 1.7 eV on Mn and 1 eV on Cr), with Löwdin's projections of the states", "program": "our DFT code", "known_error": "In our tests on eleven compounds of Cr to Ni, VASP's U, which acts on other orbitals than our DFT code's, gave the d states 1 to 9 points more of the valence edge, in one made the lowest empty state another band's, and moved the d states' centre up by up to 0.4 eV and the anion's p down by up to 0.6 in the five where those were compared, while another choice of orbitals often changes a share by 10 to 60% of itself."}, "notes": ["Our DFT code projects the states on free atoms' orbitals, made orthogonal by Löwdin's method, and our own script averages over energy, so counts and shares are approximate.", "A shell's centre is the mean energy of the middle 80% of its filled states, over all its element's atoms, and its marks are the means around their 10% and 90% points. Its count includes its share of the bonds, so a formally empty shell has one too.", "What a shell has below the lowest energy that is counted, as in the 2s bands of N, O and F, is left out, so its count can be short.", "Energies are from the valence-band top, and states are counted down to −12 eV. A shell may have gaps between its marks, so its centre is a mean and needn't be a level. Weight in a distant band can pull a mark far out, and the centre too.", "The U lowers the filled states of the shell that it acts on and raises the empty ones, so these figures depend on its size.", "The shares of the highest filled and the lowest empty state are means over any states that are degenerate with them. Those within 0.3 eV can differ, since a flatter band nearby can outweigh that state.", "The rest of the states lies in shells that aren't named, such as most elements' outer s, or in no orbital, as between the atoms. Most metals' empty p shells aren't projected on, so their neighbours' counts and shares take in part of that weight.", "The remaining notes are on the crystal's structure and ground state.", "In our tests on five chlorides and bromides, the gap in r²SCAN with a U was up to 1.5 eV too narrow. We have tested no fluoride, whose gap may be several eV too narrow.", "r²SCAN+U can choose the wrong magnetic order, or give one to a crystal that really has none."], "caution": "The crystal's structure or ground state is in some doubt; see the notes after the results.", "structure": {"cell": {"a": 8.627, "b": 6.291, "c": 7.382, "beta": 115.37}, "sites": [["Mn", "4e", 0, 0.4632, 0.25], ["Cr", "4a", 0, 0, 0], ["F", "4e", 0, 0.0905, 0.25], ["F", "8f", 0.0193, 0.2989, 0.9673], ["F", "8f", 0.2406, 0.0339, 0.628]], "relaxed_in": "r²SCAN+U (U = 1.7 eV on Mn and 1 eV on Cr)", "starting_structure": "a measured one from the Crystallography Open Database"}, "values": {"filled_shells": {"Mn 3d": {"electrons_per_atom": 5.1, "centre_eV": -1.95, "lower_mark_eV": -5.1, "upper_mark_eV": -0.5}, "Cr 3d": {"electrons_per_atom": 3.8, "centre_eV": -2.86, "lower_mark_eV": -6.3, "upper_mark_eV": -0.7}, "F 2p": {"electrons_per_atom": 5.7, "centre_eV": -4.55, "lower_mark_eV": -6.4, "upper_mark_eV": -2.7}}, "shares_within_0.3_eV_of_the_valence_band_top_percent": {"Mn 3d": 64, "F 2p": 26, "Cr 3d": 7, "the rest": 3}, "shares_within_0.3_eV_of_the_conduction_band_bottom_percent": {"Cr 3d": 78, "F 2p": 11, "Mn 3d": 1, "the rest": 10}, "shares_of_the_highest_filled_state_percent": {"Mn 3d": 59, "F 2p": 29, "Cr 3d": 9, "the rest": 3}, "shares_of_the_lowest_empty_state_percent": {"Cr 3d": 79, "F 2p": 10, "the rest": 11}, "other_spins_edge_below_the_valence_band_top_eV": 2.67, "other_spins_edge_above_the_conduction_band_bottom_eV": 1.26, "top_and_bottom_have_opposite_spins": false}, "ground_state": {"method": "r²SCAN+U", "program": "our DFT code", "energy_above_hull_meV_per_atom": 15, "magnetic_order": "ferromagnetic", "kind_of_order_is_decided_in_this_method": false}, "notes_on_the_results": {"notes": ["The remaining notes are on the crystal's structure and ground state.", "The magnetic order is undecided, since the lowest states are too close to rank with confidence.", "The gap depends on the order: in r²SCAN+U and on the same k-points, another state, with opposed spins and no net moment, has a gap that is 0.49 eV wider."]}, "run_times": {"this_property": ["Our DFT code, r²SCAN+U single point with density of states (14 atoms, 100 k-points, 1,296-point k-mesh for the density of states, spin-polarised): 46 s on 16 vCPUs (AMD EPYC)."]}}